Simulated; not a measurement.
{"series": "decomposition of an adsorbed fragment, as the crystal changes (reaction: PH₂* → PH* + H*; face: (001)-2×1; cover of the other sites: none; site: the two atoms of one dimer; other atom's group: H)", "what_changes": "the crystal", "about": "These values are gathered from the members' own records, and the series may have further members that aren't given here. A pair of members is compared in the methods that have both. The methods disagree on it if two put it in opposite orders, each by more than any stated margin, and it's otherwise too close to tell if one is within that margin. Signs are counted likewise. A percentage is null where the mean size is within the margin. Agreement between methods doesn't show that they're right.", "quantities": [{"quantity": "the barrier from the lowest earlier minimum on the surface to the saddle, in eV", "methods_and_checks": ["Plane-wave PAW DFT on slabs in the DFT code, with no zero-point terms. A learned potential proposed the structures, r²SCAN+rVV10 converged them, and any other method is a single point on those. This sort of step missed our check against measurements. Against a barrier that we estimated from the measured lifetime of SiH₃ on Si(001) and an assumed prefactor, with zero-point terms added and the lowest of our mechanisms, r²SCAN+rVV10 was 0.34 eV too low (36% of its size). On the same structures the error was 0.34 eV (37%) in HSE06-D3(BJ), 0.53 eV (56%) in rev-vdW-DF2, 0.40 eV (43%) in RPBE. RPBE has no dispersion term, so can put a state that dispersion binds, as it does a large adsorbed molecule, far too high. The methods' agreement is therefore also counted without it."], "members": [{"member": "Ge, at the two atoms of one dimer (Ge–PH₂ and Ge–H)", "note": "Its own record lists a doubt. In one of its states a bare dimer is flat, and the methods disagree on what that costs.", "r²SCAN+rVV10": 1.21, "HSE06-D3(BJ)": 1.38, "rev-vdW-DF2": 1.36, "RPBE": 1.4}, {"member": "Si, at the two atoms of one dimer (Si–PH₂ and Si–H)", "note": "Its own record lists a doubt. In one of its states a bare dimer is flat, and the methods disagree on what that costs.", "r²SCAN+rVV10": 0.95, "HSE06-D3(BJ)": 1.16, "rev-vdW-DF2": 1.2, "RPBE": 1.26}], "agreement": {"margin": 0.03, "all methods but RPBE": {"on_each_member's_sign": {"agree": 2, "disagree": 0}, "on_each_pair's_order": {"agree": 1, "disagree": 0}}, "all methods": {"on_each_member's_sign": {"agree": 2, "disagree": 0}, "on_each_pair's_order": {"agree": 1, "disagree": 0}}, "HSE06-D3(BJ) against r²SCAN+rVV10": {"on_each_member's_sign": {"agree": 2, "disagree": 0}, "on_each_pair's_order": {"agree": 1, "disagree": 0}, "mean_difference": 0.19, "mean_absolute_difference_as_percent_of_the_mean_size": 17.6, "mean_absolute_difference_in_changes_between_members_as_percent_of_their_mean_size": 15.4}, "rev-vdW-DF2 against r²SCAN+rVV10": {"on_each_member's_sign": {"agree": 2, "disagree": 0}, "on_each_pair's_order": {"agree": 1, "disagree": 0}, "mean_difference": 0.2, "mean_absolute_difference_as_percent_of_the_mean_size": 18.5, "mean_absolute_difference_in_changes_between_members_as_percent_of_their_mean_size": 38.5}, "RPBE against r²SCAN+rVV10": {"on_each_member's_sign": {"agree": 2, "disagree": 0}, "on_each_pair's_order": {"agree": 1, "disagree": 0}, "mean_difference": 0.25, "mean_absolute_difference_as_percent_of_the_mean_size": 23.1, "mean_absolute_difference_in_changes_between_members_as_percent_of_their_mean_size": 46.2}}}, {"quantity": "the largest rise on the whole way from the reactants to the products, any desorption included, in eV", "methods_and_checks": ["Plane-wave PAW DFT on slabs in the DFT code, with no zero-point terms. A learned potential proposed the structures, r²SCAN+rVV10 converged them, and any other method is a single point on those. This sort of step missed our check against measurements. Against a barrier that we estimated from the measured lifetime of SiH₃ on Si(001) and an assumed prefactor, with zero-point terms added and the lowest of our mechanisms, r²SCAN+rVV10 was 0.34 eV too low (36% of its size). On the same structures the error was 0.34 eV (37%) in HSE06-D3(BJ), 0.53 eV (56%) in rev-vdW-DF2, 0.40 eV (43%) in RPBE. RPBE has no dispersion term, so can put a state that dispersion binds, as it does a large adsorbed molecule, far too high. The methods' agreement is therefore also counted without it."], "members": [{"member": "Ge, at the two atoms of one dimer (Ge–PH₂ and Ge–H)", "note": "Its own record lists a doubt. In one of its states a bare dimer is flat, and the methods disagree on what that costs.", "r²SCAN+rVV10": 1.21, "HSE06-D3(BJ)": 1.38, "rev-vdW-DF2": 1.36, "RPBE": 1.4}, {"member": "Si, at the two atoms of one dimer (Si–PH₂ and Si–H)", "note": "Its own record lists a doubt. In one of its states a bare dimer is flat, and the methods disagree on what that costs.", "r²SCAN+rVV10": 0.95, "HSE06-D3(BJ)": 1.16, "rev-vdW-DF2": 1.2, "RPBE": 1.26}], "agreement": {"margin": 0.03, "all methods but RPBE": {"on_each_member's_sign": {"agree": 2, "disagree": 0}, "on_each_pair's_order": {"agree": 1, "disagree": 0}}, "all methods": {"on_each_member's_sign": {"agree": 2, "disagree": 0}, "on_each_pair's_order": {"agree": 1, "disagree": 0}}, "HSE06-D3(BJ) against r²SCAN+rVV10": {"on_each_member's_sign": {"agree": 2, "disagree": 0}, "on_each_pair's_order": {"agree": 1, "disagree": 0}, "mean_difference": 0.19, "mean_absolute_difference_as_percent_of_the_mean_size": 17.6, "mean_absolute_difference_in_changes_between_members_as_percent_of_their_mean_size": 15.4}, "rev-vdW-DF2 against r²SCAN+rVV10": {"on_each_member's_sign": {"agree": 2, "disagree": 0}, "on_each_pair's_order": {"agree": 1, "disagree": 0}, "mean_difference": 0.2, "mean_absolute_difference_as_percent_of_the_mean_size": 18.5, "mean_absolute_difference_in_changes_between_members_as_percent_of_their_mean_size": 38.5}, "RPBE against r²SCAN+rVV10": {"on_each_member's_sign": {"agree": 2, "disagree": 0}, "on_each_pair's_order": {"agree": 1, "disagree": 0}, "mean_difference": 0.25, "mean_absolute_difference_as_percent_of_the_mean_size": 23.1, "mean_absolute_difference_in_changes_between_members_as_percent_of_their_mean_size": 46.2}}}, {"quantity": "the reaction energy, in eV", "methods_and_checks": ["Plane-wave PAW DFT on slabs in the DFT code, with no zero-point terms. A learned potential proposed the structures, r²SCAN+rVV10 converged them, and any other method is a single point on those. This sort of step missed our check against measurements. Against a barrier that we estimated from the measured lifetime of SiH₃ on Si(001) and an assumed prefactor, with zero-point terms added and the lowest of our mechanisms, r²SCAN+rVV10 was 0.34 eV too low (36% of its size). On the same structures the error was 0.34 eV (37%) in HSE06-D3(BJ), 0.53 eV (56%) in rev-vdW-DF2, 0.40 eV (43%) in RPBE. RPBE has no dispersion term, so can put a state that dispersion binds, as it does a large adsorbed molecule, far too high. The methods' agreement is therefore also counted without it."], "members": [{"member": "Ge, at the two atoms of one dimer (Ge–PH₂ and Ge–H)", "note": "Its own record lists a doubt. In one of its states a bare dimer is flat, and the methods disagree on what that costs.", "r²SCAN+rVV10": 0.0, "HSE06-D3(BJ)": 0.02, "rev-vdW-DF2": 0.04, "RPBE": 0.18}, {"member": "Si, at the two atoms of one dimer (Si–PH₂ and Si–H)", "note": "Its own record lists a doubt. In one of its states a bare dimer is flat, and the methods disagree on what that costs.", "r²SCAN+rVV10": -0.64, "HSE06-D3(BJ)": -0.54, "rev-vdW-DF2": -0.54, "RPBE": -0.48}], "agreement": {"margin": 0.03, "all methods but RPBE": {"on_each_member's_sign": {"agree": 1, "disagree": 0, "too_close_to_tell": 1}, "on_each_pair's_order": {"agree": 1, "disagree": 0}}, "all methods": {"on_each_member's_sign": {"agree": 1, "disagree": 0, "too_close_to_tell": 1}, "on_each_pair's_order": {"agree": 1, "disagree": 0}}, "HSE06-D3(BJ) against r²SCAN+rVV10": {"on_each_member's_sign": {"agree": 1, "disagree": 0, "too_close_to_tell": 1}, "on_each_pair's_order": {"agree": 1, "disagree": 0}, "mean_difference": 0.06, "mean_absolute_difference_as_percent_of_the_mean_size": 18.7, "mean_absolute_difference_in_changes_between_members_as_percent_of_their_mean_size": 12.5}, "rev-vdW-DF2 against r²SCAN+rVV10": {"on_each_member's_sign": {"agree": 1, "disagree": 0, "too_close_to_tell": 1}, "on_each_pair's_order": {"agree": 1, "disagree": 0}, "mean_difference": 0.07, "mean_absolute_difference_as_percent_of_the_mean_size": 21.9, "mean_absolute_difference_in_changes_between_members_as_percent_of_their_mean_size": 9.4}, "RPBE against r²SCAN+rVV10": {"on_each_member's_sign": {"agree": 1, "disagree": 0, "too_close_to_tell": 1}, "on_each_pair's_order": {"agree": 1, "disagree": 0}, "mean_difference": 0.17, "mean_absolute_difference_as_percent_of_the_mean_size": 53.1, "mean_absolute_difference_in_changes_between_members_as_percent_of_their_mean_size": 3.1}}}]}